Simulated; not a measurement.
{"formula": "La2Rh4Sn3Bi", "space_group": "P-4m2", "property": "Mössbauer parameters", "of": {"nucleus": "119Sn"}, "method": {"name": "r²SCAN", "program": "dft", "known_error": "In our tests its isomer shifts missed 27 measured ones by 0.12 mm/s on average, and its splittings were typically a quarter off, and too large for tin(II)."}, "notes": ["The parameters are for atoms at rest. Velocities are for the γ ray of 23.87 keV. The splitting has the sign of eQVzz, for the excited level's tabulated quadrupole moment Q of −132 mb (Stone, IAEA, INDC(NDS)-0833, 2021). A site's number counts its element's sites in the structure's order.", "The isomer shift is against CaSnO₃ or SnO₂, from the density at the nucleus by a straight line that is fitted to the measured shifts of 27 sites. How well it ranks similar crystals hasn't been tested.", "Spin–orbit coupling is left out, which can move the gradients at and beside Sn and Bi. In our tests it moved some heavy elements' by next to nothing, and Bi's in Bi₂Se₃ by over half."], "values": {"sites": {"Sn1": {"isomer_shift_mm_per_s": 1.78, "quadrupole_splitting_mm_per_s": 1.1, "Vzz_1e21_V_per_m2": -13.3, "asymmetry": 0, "Vzz_axis": "along c"}, "Sn2": {"isomer_shift_mm_per_s": 1.66, "quadrupole_splitting_mm_per_s": 0.55, "Vzz_1e21_V_per_m2": -6.64, "asymmetry": 0.02, "Vzz_axis": "along c (towards a neighbouring Rh)"}}, "mean_isomer_shift_mm_per_s": 1.7}, "structure": {"cell": {"a": 4.575, "c": 10.652}, "sites": [["La", "2g", 0, 0.5, 0.2455], ["Rh", "1a", 0, 0, 0], ["Rh", "1b", 0.5, 0.5, 0], ["Rh", "2g", 0, 0.5, 0.6324], ["Sn", "1c", 0.5, 0.5, 0.5], ["Sn", "2g", 0, 0.5, 0.8752], ["Bi", "1d", 0, 0, 0.5]], "relaxed_in": "r²SCAN", "starting_structure": "a calculated one from the Alexandria database"}, "ground_state": {"method": "r²SCAN", "program": "dft", "energy_above_hull_meV_per_atom": 70, "magnetic_order": "none"}, "notes_on_the_results": {"notes": ["By Löwdin's projections, Sn1's valence shell holds 1.39 s and 2.71 p electrons, of which the p orbital along the axis of Vzz holds 1.04 electrons, and the two across it 0.83 each on average; Sn2's valence shell holds 1.35 s and 2.81 p electrons, of which the p orbital along the axis of Vzz holds 0.97 electrons, and the two across it 0.92 each on average. These counts move charge from anions to cations, so they compare only between sites with like neighbours, and to about 0.03 electron. In our tests such counts followed large changes of a gradient, but not always those of about 10%. In a few test crystals an s electron was worth about +3.6 mm/s of shift, and a p electron −0.4."]}, "run_times": {"this_property": ["r²SCAN single point with electric field gradients (10 atoms, 1,800 k-points): 33 s on 16 vCPUs (AMD EPYC).", "r²SCAN single point with electric field gradients (10 atoms, 784 k-points): 48 s on 4 vCPUs (AMD EPYC).", "r²SCAN single point (10 atoms, 512 k-points): 68 s on 4 vCPUs (AMD EPYC).", "Together these used 17 vCPU-minutes."]}}